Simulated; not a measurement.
{"formula": "CoGa2S4", "space_group": "I-42m", "property": "Bader charges", "method": {"name": "r²SCAN, with Bader's analysis of the density", "program": "our DFT code", "known_error": "In our tests on over 100 crystals, our DFT code's and VASP's mean charges of an element differed by 0.01 e in the median, and by about 0.3 e at most, in perchlorates, where our DFT code's match a calculation with all the electrons."}, "notes": ["A Bader charge is not an oxidation state: in a salt it's usually smaller, and in an alloy it also counts how the atoms share the space.", "Our own script averages the atoms' charges, and gives any maximum of the density on a bond between two like atoms of a non-metal or metalloid to those atoms.", "The remaining notes are on the crystal's structure and ground state.", "r²SCAN can choose the wrong magnetic order, or give one to a crystal that really has none."], "caution": "The crystal's structure or ground state is in some doubt; see the notes after the results.", "values": {"mean_charges_e": {"Co": 0.94, "Ga": 1.31, "S": -0.89}, "mean_basin_volumes_Å3": {"Co": 12.9, "Ga": 12.5, "S": 26.5}}, "structure": {"cell": {"a": 5.18, "c": 10.723}, "sites": [["Co", "2a", 0, 0, 0], ["Ga", "4d", 0, 0.5, 0.25], ["S", "8i", 0.2438, 0.2438, 0.3787]], "relaxed_in": "r²SCAN", "starting_structure": "a calculated one from the Alexandria database"}, "ground_state": {"method": "r²SCAN", "program": "our DFT code", "energy_above_hull_meV_per_atom": 6, "magnetic_order": "antiferromagnetic"}, "notes_on_the_results": {"notes": ["The remaining notes are on the crystal's structure and ground state.", "The crystal lies 6 meV per atom above another structure of this formula, one from the Materials Project in space group I-4.", "Without a U, the gap in r²SCAN of a compound with moments on an open d shell can be several times too narrow."]}, "run_times": {"this_property": ["Our DFT code, r²SCAN single point with Bader charges (14 atoms, 128 k-points, spin-polarised): 27 s on 16 vCPUs (AMD EPYC)."]}}